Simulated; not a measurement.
{"subject": "Diffusion of N along the Σ13 (431)[-111] symmetric tilt boundary of W (bcc)", "series": ["Solutes and the host's own atoms diffusing along the Σ13 (431)[-111] symmetric tilt boundary of W (bcc), in which the moving element changes", "Diffusion of N along grain boundaries of W (bcc), in which the boundary changes", "Diffusion of N along the Σ13 (431)[-111] symmetric tilt boundary of metals, in which the host changes"], "method": "Plane-wave PAW r²SCAN, at a cutoff of 510 eV, with no spin–orbit coupling, zero-point energy, tunnelling or entropy. The periodic cell has 160 sites and one defect, 10.4 Å from its images. Its size is fixed, as are the atoms at its second boundary, 12.7 Å away. The perfect crystal's cell has 128 sites, and meshes that are about as dense. A learned potential proposed the defect's forms and the hops between them, some of several atoms at once, within about 4.5 Å of the boundary. An optimiser of ours then relaxed on r²SCAN's forces the forms that might be lowest, and the forms and saddles of the lowest routes, aiming at 0.03 eV/Å, on 4 k-points and with a Gaussian smearing of 0.25 eV. Those runs had no spin. Hops in which atoms pass from site to site in a ring round the cell were left out. Each relaxed hop was traced from end to end, in steps that move no atom by more than about 1 Å, so a short one may have no points but its ends and its top. No frequencies were calculated. Each energy is a single point on 24 k-points, with a search for lower electronic states, extrapolated from a smearing of 0.15 eV. There the program solves a few k-points and interpolates to the rest, and the search's trials take a coarser mesh. The other methods are such single points on r²SCAN's deciding structures, on 24 k-points, scaled to their own volume of W: PBEsol (480 eV, lengths × 0.9952) and RPBE (480 eV, lengths × 1.0091). Lengths, charges and moments are r²SCAN's. A route is a chain of hops that carries N on without end, at least partly along the named direction, and its migration barrier is its highest point over that defect's lowest form. Each activation energy counts from the lowest state in its own cell, so where the boundary binds the mover it can have a higher one than the crystal and still carry more. An activation energy adds the cost of forming that defect from the lowest state of N in the same cell, with the host's atoms taken from or given to the perfect crystal. N was made to travel only as an interstitial.", "known_errors": "In random cases without a gap, a second search, twice as hard and on another potential, changed the easiest direction's value by 0.03 eV on average (2% of the mean value), and by over 0.1 eV in 4 of 32, and the other direction's by 0.02 eV on average (1% of the mean value), and by over 0.1 eV in 3 of 32. In tests, mostly of metals' grain boundaries, a new search in a cell of about twice the area changed the easiest direction's value by 0.15 eV on average (8% of the mean value), and by over 0.1 eV in 7 of 12, and the other direction's by 0.13 eV on average (6% of the mean value), and by over 0.1 eV in 3 of 11. One ordered boundary or interface at 0 K isn't a real one, which is more disordered and has many routes.", "lab_check": "This sort missed its lab check, of activation energies in metals. Differences between guests in one metal were off by 0.41 eV, or 148% of their measured size. Differences between metals' self-diffusion were off by 0.50 eV, or 54% of their measured size. Most guests' measurements are of the triple product, which includes segregation, and were compared with the route's top over the guest in the perfect crystal. The median of three of our higher-energy boundaries stood for a polycrystal. Each was taken in its easiest direction, though a real polycrystal needs the harder ones too.", "clean_boundary": {"method": "r²SCAN", "crystal": "bcc", "sigma": 13, "disorientation_deg": 27.8, "energy_J_m2": 2.544, "excess_volume_A": 0.31, "work_of_separation_J_m2": 5.02, "roomiest_hole_radius_A": 2.1, "roomiest_hole_radius_in_the_bulk_A": 1.77, "repeat_in_coincidence_cells": 1, "found_by": "A search of 2,739 trials on interatomic potentials, ranked by the learned PET-MAD, varied the grains' slide, the boundary's number of atoms and its repeat, at the crystal's composition. r²SCAN relaxed the lowest candidates, and this is the lowest of those that ended soundly, or the simplest that ties with it."}, "in_the_perfect_crystal": [{"defect": "N on a site", "searched": {"PET-MAD": {"starts": 5, "forms": 1}, "r²SCAN": {"forms": 1}}, "forms": [{"form": "A", "N": {"neighbours_A": {"W": [2.04, 2.14, 2.14, 2.14, 2.15]}, "next_atom_beyond_those_A": 3.46, "Voronoi_volume_A3": 13.1, "from_the_nearest_W_site_A": 1.36, "Bader_charge_e": -1.5}, "over_the_lowest_form_eV": {"r²SCAN": 0.0}}], "lowest_form_over_the_lowest_state_of_N_here_eV": {"r²SCAN": 0.93, "PBEsol": 0.8, "RPBE": 0.73}}, {"defect": "N as an interstitial", "searched": {"PET-MAD": {"starts": 18, "forms": 1, "paths": 9}, "r²SCAN": {"forms": 1, "paths": 1}}, "forms": [{"form": "A", "N": {"neighbours_A": {"W": [1.91, 1.91, 2.21, 2.21, 2.21, 2.21]}, "next_atom_beyond_those_A": 3.56, "Voronoi_volume_A3": 9.4, "Bader_charge_e": -1.66}, "over_the_lowest_form_eV": {"r²SCAN": 0.0}}], "lowest_form_over_the_lowest_state_of_N_here_eV": {"r²SCAN": 0.0, "PBEsol": 0.0, "RPBE": 0.0}, "main_hops": [{"hop": 1, "between_forms": ["A", "A"], "atoms_that_move_A": [["N", 1.59]], "N_at_the_top": {"neighbours_A": {"W": [1.95, 1.95, 1.95, 1.95]}, "next_atom_beyond_those_A": 2.89, "Voronoi_volume_A3": 10.0, "Bader_charge_e": -1.54}, "top_over_its_two_ends_eV": {"r²SCAN": [0.82, 0.82]}, "top_over_the_lowest_form_eV": {"r²SCAN": 0.82}}], "lowest_route_in_any_direction": {"hops_in_a_repeat": 2, "repeat_A": 3.17, "highest_hop": 1, "migration_barrier_eV": {"r²SCAN": 0.82, "PBEsol": 0.76, "RPBE": 0.68}}}], "at_the_boundary": [{"defect": "N on a site", "searched": {"PET-MAD": {"starts": 23, "forms": 8}, "r²SCAN": {"forms": 1}}, "forms": [{"form": "A", "N": {"height_A": 0.66, "neighbours_A": {"W": [2.05, 2.07, 2.09, 2.19, 2.21]}, "next_atom_beyond_those_A": 3.44, "Voronoi_volume_A3": 12.6, "from_the_nearest_W_site_A": 1.47, "Bader_charge_e": -1.55}, "over_the_lowest_form_eV": {"r²SCAN": 0.0}}], "lowest_form_over_the_lowest_state_of_N_here_eV": {"r²SCAN": 1.02, "PBEsol": 0.97, "RPBE": 0.94}}, {"defect": "N as an interstitial", "searched": {"PET-MAD": {"starts": 105, "forms": 28, "paths": 226}, "r²SCAN": {"forms": 6, "paths": 6, "further_tops_looked_at": 2}}, "forms": [{"form": "A", "N": {"height_A": 0.77, "neighbours_A": {"W": [2.06, 2.06, 2.09, 2.1, 2.11]}, "next_atom_beyond_those_A": 3.1, "Voronoi_volume_A3": 11.5, "Bader_charge_e": -1.54}, "over_the_lowest_form_eV": {"r²SCAN": 0.0}}, {"form": "B", "N": {"height_A": 1.28, "neighbours_A": {"W": [2.04, 2.09, 2.15, 2.15, 2.22, 2.25]}, "next_atom_beyond_those_A": 3.27, "Voronoi_volume_A3": 10.3, "Bader_charge_e": -1.62}, "over_the_lowest_form_eV": {"r²SCAN": 0.22}}, {"form": "C", "N": {"height_A": 1.79, "neighbours_A": {"W": [2.03, 2.06, 2.2, 2.21, 2.21, 2.26]}, "next_atom_beyond_those_A": 3.45, "Voronoi_volume_A3": 10.6, "Bader_charge_e": -1.61}, "host_atoms_well_off_their_sites": 1, "over_the_lowest_form_eV": {"r²SCAN": 0.41}}, {"form": "D", "N": {"height_A": 0.87, "neighbours_A": {"W": [1.97, 1.99, 2.12, 2.13, 2.13]}, "next_atom_beyond_those_A": 2.85, "Voronoi_volume_A3": 10.8, "Bader_charge_e": -1.6}, "over_the_lowest_form_eV": {"r²SCAN": 0.49}}, {"form": "E", "N": {"height_A": 0.64, "neighbours_A": {"W": [1.93, 1.94, 2.07, 2.08, 2.14]}, "next_atom_beyond_those_A": 3.24, "Voronoi_volume_A3": 10.4, "Bader_charge_e": -1.61}, "over_the_lowest_form_eV": {"r²SCAN": 1.2}}], "lowest_form_over_the_lowest_state_of_N_here_eV": {"r²SCAN": 0.0, "PBEsol": 0.0, "RPBE": 0.0}, "main_hops": [{"hop": 1, "between_forms": ["A", "D"], "atoms_that_move_A": [["N", 2.23]], "N_at_the_top": {"height_A": 0.14, "neighbours_A": {"W": [2.06, 2.06, 2.11, 2.13]}, "next_atom_beyond_those_A": 2.62, "Voronoi_volume_A3": 11.8, "Bader_charge_e": -1.45}, "top_over_its_two_ends_eV": {"r²SCAN": [0.91, 0.42]}, "top_over_the_lowest_form_eV": {"r²SCAN": 0.91}}, {"hop": 2, "between_forms": ["A", "D"], "atoms_that_move_A": [["N", 2.06]], "N_at_the_top": {"height_A": 0.23, "neighbours_A": {"W": [1.97, 2.0, 2.17, 2.2]}, "next_atom_beyond_those_A": 2.66, "Voronoi_volume_A3": 11.8, "Bader_charge_e": -1.46}, "top_over_its_two_ends_eV": {"r²SCAN": [1.01, 0.52]}, "top_over_the_lowest_form_eV": {"r²SCAN": 1.01}}, {"hop": 3, "between_forms": ["E", "B"], "atoms_that_move_A": [["N", 1.28]], "N_at_the_top": {"height_A": 0.64, "neighbours_A": {"W": [1.93, 1.94, 2.07, 2.08, 2.14]}, "next_atom_beyond_those_A": 3.24, "Voronoi_volume_A3": 10.4, "Bader_charge_e": -1.61}, "top": "Its higher end, as no barrier was found between the two.", "top_over_its_two_ends_eV": {"r²SCAN": [0.0, 0.98]}, "top_over_the_lowest_form_eV": {"r²SCAN": 1.2}}, {"hop": 4, "between_forms": ["D", "C"], "atoms_that_move_A": [["N", 1.48], ["W", 0.92]], "N_at_the_top": {"height_A": 1.24, "neighbours_A": {"W": [2.0, 2.01, 2.01, 2.03]}, "next_atom_beyond_those_A": 2.74, "Voronoi_volume_A3": 11.3, "Bader_charge_e": -1.53}, "top_over_its_two_ends_eV": {"r²SCAN": [0.74, 0.82]}, "top_over_the_lowest_form_eV": {"r²SCAN": 1.23}}, {"hop": 5, "between_forms": ["B", "C"], "atoms_that_move_A": [["N", 1.88]], "N_at_the_top": {"height_A": 1.67, "neighbours_A": {"W": [1.99, 2.03, 2.05, 2.25]}, "next_atom_beyond_those_A": 2.82, "Voronoi_volume_A3": 11.9, "Bader_charge_e": -1.45}, "top_over_its_two_ends_eV": {"r²SCAN": [1.01, 0.82]}, "top_over_the_lowest_form_eV": {"r²SCAN": 1.23}}, {"hop": 6, "between_forms": ["A", "E"], "atoms_that_move_A": [["N", 1.76]], "N_at_the_top": {"height_A": 0.55, "neighbours_A": {"W": [1.92, 1.93, 2.06, 2.08]}, "next_atom_beyond_those_A": 2.6, "Voronoi_volume_A3": 11.1, "Bader_charge_e": -1.56}, "top_over_its_two_ends_eV": {"r²SCAN": [1.43, 0.23]}, "top_over_the_lowest_form_eV": {"r²SCAN": 1.43}}], "lowest_route_along_[-111]": {"hops_in_a_repeat": 2, "repeat_A": {"[-111]": 2.74, "[2-57]": 0.0}, "highest_hop": 2, "migration_barrier_eV": {"r²SCAN": 1.01, "PBEsol": 0.99, "RPBE": 0.92}}, "lowest_route_along_[2-57]": {"hops_in_a_repeat": 10, "repeat_A": {"[-111]": 0.91, "[2-57]": 9.33}, "highest_hop": 6, "migration_barrier_eV": {"r²SCAN": 1.43, "PBEsol": 1.5, "RPBE": 1.31}}}], "result": {"in the perfect crystal": {"carried_in_r²SCAN_by": "N as an interstitial", "activation_energy_eV": {"r²SCAN": 0.82, "PBEsol": 0.76, "RPBE": 0.68}}, "along [-111]": {"carried_in_r²SCAN_by": "N as an interstitial", "activation_energy_eV": {"r²SCAN": 1.01, "PBEsol": 0.99, "RPBE": 0.92}}, "along [2-57]": {"carried_in_r²SCAN_by": "N as an interstitial", "activation_energy_eV": {"r²SCAN": 1.43, "PBEsol": 1.5, "RPBE": 1.31}}, "segregation_energy_eV_negative_if_bound": {"r²SCAN": -2.48, "PBEsol": -2.4, "RPBE": -2.3}, "easiest_top_over_the_lowest_state_in_the_perfect_crystal_eV": {"r²SCAN": -1.47, "PBEsol": -1.4, "RPBE": -1.38}, "easiest_direction_less_the_perfect_crystal_eV": {"r²SCAN": 0.19, "PBEsol": 0.23, "RPBE": 0.24}, "agreement": "The methods agree on the sign. In r²SCAN, PBEsol and RPBE the activation energy is higher along the boundary. They span 0.05 eV, or 21% of the largest.", "with_the_segregation_energy_counted": {"about": "That difference plus the segregation energy is the change in the activation energy of the flux of N, while it's dilute and in equilibrium with the perfect crystal. A strongly bound one soon fills its sites, and then gains less.", "easiest_direction_less_the_perfect_crystal_eV": {"r²SCAN": -2.3, "PBEsol": -2.17, "RPBE": -2.06}, "agreement": "The methods agree on the sign. In r²SCAN, PBEsol and RPBE that flux has a lower activation energy along the boundary. They span 0.24 eV, or 10% of the largest."}, "log10_rates": {"about": "The common logarithm of (kT/h) exp(−E/kT), per second, with that activation energy as E. The prefactor is assumed, and entropies and correlation are left out, so it may be off by a few powers of ten.", "at_100_C": {"easiest direction": {"r²SCAN": -0.8, "PBEsol": -0.5, "RPBE": 0.5, "spread": 1.3}, "perfect crystal": {"r²SCAN": 1.8, "PBEsol": 2.6, "RPBE": 3.7, "spread": 1.9}}, "at_400_C": {"easiest direction": {"r²SCAN": 5.6, "PBEsol": 5.7, "RPBE": 6.3, "spread": 0.7}, "perfect crystal": {"r²SCAN": 7.0, "PBEsol": 7.5, "RPBE": 8.1, "spread": 1.1}}}}, "structures": {"of": "N as an interstitial, at the boundary, relaxed in r²SCAN", "cell_A": [[10.9777, 0.0, 0.0], [-4.574, 9.3292, 0.0], [0.0, 0.0, 25.4764]], "boundary_at_z_A": 12.74, "symbols": "W W W W W W W W W W W W W W W W W W W W W W W W W W W W W W W W W W W W W W W W W W W W W W W W W W W W W W W W W W W W W W W W W W W W W W W W W W W W W W W W W W W W W W W W W W W W W W W W W W W W W W W W W W W W W W W W W W W W W W W W W W W W W W W W W W W W W W W W W W W W W W W W W W W W W W W W W W W W W W W W N", "lowest_form_A": [[3.29, 6.34, 0.62], [2.52, 8.93, 0.95], [0.81, 2.22, 1.76], [1.27, 6.88, 23.72], [2.06, 4.26, 24.53], [2.83, 1.67, 24.85], [6.03, 6.34, 0.62], [5.27, 8.93, 0.95], [3.55, 2.22, 1.76], [4.01, 6.88, 23.72], [4.81, 4.26, 24.53], [5.58, 1.67, 24.85], [8.78, 6.34, 0.62], [8.01, 8.93, 0.95], [6.3, 2.22, 1.76], [6.76, 6.88, 23.72], [7.55, 4.26, 24.53], [8.32, 1.67, 24.85], [11.52, 6.34, 0.62], [10.76, 8.93, 0.95], [9.04, 2.22, 1.76], [9.5, 6.88, 23.72], [10.3, 4.26, 24.53], [11.06, 1.67, 24.85], [2.47, 4.64, 2.37], [1.57, 7.2, 2.97], [2.53, 0.36, 3.51], [1.6, 2.87, 4.22], [0.68, 5.4, 4.82], [2.5, 7.91, 5.43], [0.69, 1.08, 6.02], [2.5, 3.62, 6.69], [1.61, 6.12, 7.3], [3.44, 8.63, 7.9], [1.59, 1.81, 8.48], [0.65, 4.36, 9.19], [2.55, 6.82, 9.76], [0.74, 0.06, 10.37], [2.3, 2.6, 10.89], [1.59, 5.1, 11.81], [0.84, 7.68, 12.12], [0.38, 2.94, 13.36], [1.1, 0.32, 13.76], [2.86, 7.09, 14.49], [1.2, 4.66, 15.1], [2.09, 2.1, 15.71], [1.13, 8.96, 16.26], [2.06, 6.44, 16.96], [2.98, 3.92, 17.57], [1.16, 1.42, 18.18], [2.96, 8.24, 18.78], [1.15, 5.72, 19.44], [2.04, 3.22, 20.05], [0.22, 0.71, 20.65], [2.06, 7.52, 21.26], [2.99, 5.0, 21.97], [1.11, 2.52, 22.5], [2.93, 9.3, 23.11], [5.21, 4.64, 2.37], [4.32, 7.2, 2.97], [5.28, 0.36, 3.51], [4.35, 2.87, 4.22], [3.42, 5.4, 4.82], [5.25, 7.91, 5.43], [3.44, 1.08, 6.03], [5.25, 3.62, 6.7], [4.36, 6.12, 7.3], [6.18, 8.63, 7.9], [4.34, 1.83, 8.51], [3.42, 4.35, 9.21], [5.29, 6.82, 9.76], [3.5, 0.08, 10.43], [5.15, 2.48, 10.99], [4.35, 5.1, 11.8], [3.58, 7.68, 12.12], [3.1, 2.96, 13.34], [3.88, 0.33, 13.74], [5.6, 7.08, 14.5], [3.93, 4.67, 15.11], [4.83, 2.12, 15.71], [3.87, 8.96, 16.26], [4.8, 6.44, 16.96], [5.72, 3.93, 17.58], [3.9, 1.42, 18.18], [5.71, 8.25, 18.78], [3.9, 5.72, 19.44], [4.79, 3.22, 20.05], [2.97, 0.71, 20.65], [4.81, 7.52, 21.26], [5.73, 5.0, 21.97], [3.86, 2.52, 22.5], [5.67, 9.3, 23.11], [7.96, 4.64, 2.37], [7.06, 7.2, 2.97], [8.02, 0.36, 3.51], [7.09, 2.87, 4.22], [6.17, 5.4, 4.83], [7.99, 7.91, 5.43], [6.18, 1.08, 6.04], [7.99, 3.62, 6.7], [7.1, 6.12, 7.3], [8.93, 8.63, 7.91], [7.08, 1.83, 8.51], [6.16, 4.35, 9.22], [8.04, 6.83, 9.76], [6.27, 0.03, 10.35], [7.89, 2.47, 10.97], [7.08, 5.07, 11.79], [6.32, 7.68, 12.12], [5.91, 3.01, 13.38], [6.63, 0.39, 13.71], [8.35, 7.08, 14.51], [6.69, 4.68, 15.12], [7.58, 2.12, 15.73], [6.61, 8.96, 16.26], [7.54, 6.44, 16.97], [8.47, 3.93, 17.58], [6.64, 1.42, 18.18], [8.45, 8.25, 18.78], [6.64, 5.72, 19.45], [7.53, 3.22, 20.05], [5.71, 0.71, 20.65], [7.55, 7.52, 21.26], [8.48, 5.0, 21.97], [6.6, 2.52, 22.5], [8.42, 9.3, 23.11], [10.7, 4.64, 2.37], [9.8, 7.2, 2.97], [10.76, 0.35, 3.51], [9.84, 2.87, 4.22], [8.91, 5.4, 4.83], [10.74, 7.91, 5.43], [8.92, 1.08, 6.03], [10.74, 3.62, 6.69], [9.84, 6.12, 7.3], [11.66, 8.63, 7.91], [9.83, 1.82, 8.5], [8.9, 4.34, 9.22], [10.78, 6.82, 9.77], [8.98, 0.05, 10.37], [10.61, 2.49, 10.96], [9.83, 5.08, 11.8], [9.05, 7.63, 12.12], [8.61, 2.98, 13.36], [9.36, 0.38, 13.71], [11.1, 7.07, 14.5], [9.43, 4.66, 15.12], [10.32, 2.12, 15.73], [9.36, 8.94, 16.28], [10.29, 6.44, 16.96], [11.22, 3.92, 17.57], [9.39, 1.42, 18.18], [11.2, 8.24, 18.78], [9.39, 5.72, 19.45], [10.28, 3.22, 20.05], [8.45, 0.71, 20.65], [10.3, 7.52, 21.26], [11.22, 5.0, 21.97], [9.35, 2.52, 22.5], [11.16, 9.3, 23.11], [3.63, 1.45, 11.97]], "top_of_the_easiest_route_A": [[3.29, 6.34, 0.62], [2.52, 8.93, 0.95], [0.81, 2.22, 1.76], [1.27, 6.88, 23.72], [2.06, 4.26, 24.53], [2.83, 1.67, 24.85], [6.03, 6.34, 0.62], [5.27, 8.93, 0.95], [3.55, 2.22, 1.76], [4.01, 6.88, 23.72], [4.81, 4.26, 24.53], [5.58, 1.67, 24.85], [8.78, 6.34, 0.62], [8.01, 8.93, 0.95], [6.3, 2.22, 1.76], [6.76, 6.88, 23.72], [7.55, 4.26, 24.53], [8.32, 1.67, 24.85], [11.52, 6.34, 0.62], [10.76, 8.93, 0.95], [9.04, 2.22, 1.76], [9.5, 6.88, 23.72], [10.3, 4.26, 24.53], [11.06, 1.67, 24.85], [2.47, 4.64, 2.37], [1.57, 7.2, 2.97], [2.54, 0.36, 3.51], [1.61, 2.88, 4.22], [0.68, 5.4, 4.82], [2.51, 7.91, 5.43], [0.7, 1.08, 6.03], [2.51, 3.62, 6.69], [1.62, 6.12, 7.3], [3.45, 8.63, 7.89], [1.6, 1.83, 8.5], [0.68, 4.35, 9.21], [2.55, 6.82, 9.76], [0.76, 0.06, 10.37], [2.35, 2.52, 10.92], [1.59, 5.1, 11.81], [0.85, 7.67, 12.11], [0.38, 2.96, 13.35], [1.1, 0.35, 13.73], [2.85, 7.09, 14.49], [1.2, 4.65, 15.1], [2.08, 2.1, 15.72], [1.11, 8.95, 16.27], [2.05, 6.44, 16.96], [2.97, 3.92, 17.57], [1.14, 1.42, 18.19], [2.96, 8.24, 18.78], [1.14, 5.71, 19.44], [2.04, 3.22, 20.05], [0.21, 0.71, 20.65], [2.06, 7.52, 21.26], [2.98, 5.0, 21.97], [1.11, 2.52, 22.5], [2.92, 9.29, 23.11], [5.21, 4.64, 2.36], [4.32, 7.2, 2.97], [5.28, 0.36, 3.51], [4.35, 2.88, 4.21], [3.43, 5.4, 4.82], [5.26, 7.91, 5.43], [3.44, 1.08, 6.02], [5.26, 3.62, 6.68], [4.36, 6.13, 7.29], [6.19, 8.63, 7.9], [4.34, 1.83, 8.49], [3.43, 4.35, 9.2], [5.3, 6.84, 9.76], [3.5, 0.06, 10.39], [5.16, 2.54, 10.91], [4.34, 5.11, 11.79], [3.58, 7.69, 12.12], [3.13, 2.96, 13.33], [3.79, 0.23, 13.8], [5.58, 7.1, 14.49], [3.94, 4.66, 15.09], [4.82, 2.12, 15.75], [3.85, 8.96, 16.26], [4.79, 6.44, 16.96], [5.71, 3.92, 17.58], [3.89, 1.41, 18.19], [5.7, 8.24, 18.78], [3.89, 5.71, 19.44], [4.78, 3.22, 20.05], [2.96, 0.71, 20.65], [4.8, 7.52, 21.26], [5.73, 5.0, 21.97], [3.85, 2.52, 22.5], [5.67, 9.3, 23.11], [7.96, 4.64, 2.37], [7.06, 7.2, 2.97], [8.02, 0.36, 3.51], [7.1, 2.88, 4.21], [6.17, 5.4, 4.82], [8.0, 7.91, 5.43], [6.19, 1.08, 6.03], [8.01, 3.62, 6.69], [7.11, 6.12, 7.3], [8.94, 8.64, 7.91], [7.09, 1.84, 8.5], [6.18, 4.38, 9.18], [8.05, 6.83, 9.77], [6.26, 0.04, 10.33], [7.89, 2.48, 10.95], [7.07, 5.07, 11.79], [6.32, 7.68, 12.12], [5.91, 3.01, 13.37], [6.6, 0.37, 13.73], [8.32, 7.07, 14.5], [6.69, 4.69, 15.13], [7.56, 2.12, 15.72], [6.6, 8.95, 16.26], [7.53, 6.44, 16.98], [8.46, 3.92, 17.58], [6.64, 1.41, 18.18], [8.44, 8.24, 18.79], [6.63, 5.71, 19.45], [7.53, 3.22, 20.05], [5.7, 0.71, 20.65], [7.54, 7.52, 21.26], [8.47, 5.0, 21.97], [6.6, 2.52, 22.5], [8.41, 9.3, 23.11], [10.7, 4.64, 2.37], [9.81, 7.2, 2.97], [10.77, 0.36, 3.51], [9.84, 2.88, 4.21], [8.92, 5.4, 4.82], [10.74, 7.91, 5.43], [8.93, 1.08, 6.03], [10.75, 3.62, 6.7], [9.85, 6.12, 7.3], [11.68, 8.63, 7.9], [9.84, 1.82, 8.5], [8.91, 4.34, 9.22], [10.78, 6.83, 9.76], [8.99, 0.06, 10.36], [10.63, 2.48, 10.96], [9.83, 5.07, 11.79], [9.07, 7.66, 12.12], [8.61, 2.98, 13.36], [9.33, 0.38, 13.71], [11.08, 7.06, 14.5], [9.43, 4.66, 15.11], [10.31, 2.11, 15.72], [9.33, 8.93, 16.32], [10.28, 6.43, 16.97], [11.21, 3.92, 17.58], [9.38, 1.41, 18.18], [11.2, 8.24, 18.79], [9.38, 5.71, 19.45], [10.27, 3.22, 20.05], [8.45, 0.71, 20.65], [10.29, 7.52, 21.26], [11.22, 5.0, 21.97], [9.34, 2.52, 22.5], [11.16, 9.29, 23.11], [4.53, 1.53, 12.51]]}, "run_times": ["search for forms and paths on the learned potential PET-MAD, 11 runs (128 to 161 atoms): 2 to 322 s each on 8 vCPUs (AMD EPYC, Intel Xeon).", "search for forms and paths on the learned potential PET-MAD (161 atoms): 1,686 s on 16 vCPUs (AMD EPYC).", "force constants on the learned potential PET-MAD, from which DFT's optimiser starts, 7 runs (160 to 161 atoms): 33 to 106 s each on 8 vCPUs (AMD EPYC, Intel Xeon).", "r²SCAN relaxations of forms, paths and saddles in the DFT code, 8 runs (160 to 161 atoms): 16 to 79 s each on one H100.", "r²SCAN single point, with a search for lower electronic states, in the DFT code, 15 runs (128 to 161 atoms): 38 to 73 s each on one H100.", "PBEsol stresses of the perfect crystal, for its lattice, in the DFT code (1 atoms): 4 s on 16 vCPUs (AMD EPYC).", "PBEsol single point, with a search for lower electronic states, in the DFT code, 7 runs (129 to 161 atoms): 16 to 34 s each on one H100.", "RPBE stresses of the perfect crystal, for its lattice, in the DFT code (1 atoms): 5 s on 16 vCPUs (AMD EPYC).", "RPBE single point, with a search for lower electronic states, in the DFT code, 7 runs (129 to 161 atoms): 18 to 32 s each on one H100.", "r²SCAN relaxations of forms, paths and saddles in the DFT code, 3 runs (128 to 129 atoms): 402 to 772 s each on 8 vCPUs (AMD EPYC 9755).", "PBEsol single point, with a search for lower electronic states, in the DFT code, 2 runs (128 atoms): 151 to 224 s each on 16 vCPUs (Intel Xeon, Intel Xeon 6975P-C).", "RPBE single point, with a search for lower electronic states, in the DFT code, 2 runs (128 atoms): 161 to 292 s each on 16 vCPUs (Intel Xeon, Intel Xeon 6975P-C).", "r²SCAN single point, with a search for lower electronic states, in the DFT code (128 atoms): 710 s on 16 vCPUs (Intel Xeon)."]}